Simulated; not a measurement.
{"what": "the Si 2p and O 1s XPS lines at a defect", "defect": "a vacancy of O", "place": "5.5 Å into the amorphous SiO₂ from interface 2, Si(110) under SiO₂", "stack": "SiO₂ on Si(110)", "series": ["XPS lines: the O vacancy in a stack of SiO₂ on Si(110), by its depth at interface 2, Si(110) under SiO₂"], "model": "The clean cell has 231 atoms and is 10.9 × 11.5 Å in the plane. It repeats 19 Å of Si and 12 Å of amorphous SiO₂, with no vacuum. In the plane the Si has r²SCAN's lattice constant (a = 5.444 Å). The film is one small, fully bonded network of about 2.3 g/cm³, which stands in for the glass. The channel's atoms with one, two and three bonds to O number 10, 1 and 0 at interface 1, and 10, 0 and 0 at interface 2. The cell is one of 48 networks that were annealed by switching bonds under a model of springs, with six H atoms on chosen sorts of site. The learned potential PET-MAD relaxed the lowest, and r²SCAN chose among eight for a low energy, a clean gap, a small field in the channel and a usual density. The cell was aged until 47 anneals and pushes with PET-MAD proposed nothing that r²SCAN put 0.01 eV lower. r²SCAN then relaxed its atoms and its period. A real interface has many local structures, and this is only one.", "method": "XPS binding energies by ΔSCF in VASP 6.6.1, with plane waves to 420 eV and PAW potentials, in the screened hybrid HSE06, the meta-GGA r²SCAN and the GGA PBEsol, each self-consistent. A binding energy is the total energy with one core electron taken from one atom, less the ground state's, with the atoms held. The valence electrons relax about the hole. The hole is spherical and has no spin, and the other core electrons are frozen, so there are no multiplets, spin–orbit splittings, satellites or widths. The structures were relaxed beforehand in our DFT code's HSE06. The runs have the one k-point (¼, ¼, ¼). The electron leaves the cell, and the hole's periodic images are removed by this study's own solution of Komsa and Pasquarello's model, with the layers' calculated optical permittivities. That leaves a lone hole at its nearest interface, with the thick layer on each side going on for ever, and with any layer of under 8.5 Å between them as it is. No layer has free carriers. The defect has the lowest form that a search found near its site, from starts that were built by rule or proposed by learned potentials. It's named as it was built, and its bonds show what it became. Only a few of the added and near atoms have a hole. Most near ones were picked for a bond to an added atom or for the largest change of their potential in our DFT code, so they aren't typical. Each charge has the spin that a search for lower electronic states found in our DFT code, and keeps it with the hole. Of the charges that stayed at the defect, those given are up to three that HSE06 has lowest as the Fermi level crosses the gap of Si, with the one at its top, and the neutral one of a bare O vacancy. None under −4 was tried, and those over +4 only for some impurities and added protons. The defect's own images are removed by that model too, with static permittivities, and its cell is lined up with the clean stack at the far atoms. The PAW files are H, O and Si_GW. VASP's warning from BRMIX comes once, as a charged cell's run starts from neutral atoms' densities, and is harmless there. Where mixing didn't settle, a run went on by direct minimisation, and any error from FEXCP is that first try's.", "known_errors": "Against measurements, this study's HSE06 values (r²SCAN's at metals) were off on average by 0.32 eV (28.4%) in 55 shifts of atoms at interfaces or defects (with the right sign in 50 of the 51 of 0.3 eV or more), 0.33 eV (12.1%) in 16 shifts between layers (with the right sign in 16 of the 16 of 0.3 eV or more) and 0.42 eV (42% of a typical shift of 1 eV) in 38 lines counted from another element's or from a metal's Fermi level. Our marks are 25% with nine right signs in ten for each of the first two groups, and 0.5 eV for the third. By those, the first misses. Without GeO₂'s values, whose miss led us to change Ge's PAW file, the first group was 0.29 eV (26.6%) off, and the first misses. 49 more measured values have no calculated one. A measured peak's assignment to a bonding is itself often inferred, and some were measured on another shell, as Ga's and Ge's 3d. Of the shifts in the first two groups, Si's 36 were 0.20 eV (10.8%) off; O's 12 were 0.50 eV (32.1%) off. As a test of the frozen core, HSE06's shifts between gas molecules were set against all-electron ΔSCF in PySCF: Si 2p was, on average over 5 shifts, 0.26 eV (12%) too large; O 1s was, on average over 15 shifts, 0.02 eV (1%) off. In r²SCAN, a cell of twice the area moved six shifts in three clean stacks by up to 0.04 eV (4% of a shift of 1 eV), and a 4 × 4 mesh of k-points by up to 0.01. A shift between two layers includes this model's interface dipole. Its error can only be judged from the band offsets, which have the functional's own error too. In our DFT code's HSE06 its barrier for holes from Si into amorphous SiO₂, as a mean over its interfaces, is 0.91 eV (20%) under the median of 4 laboratories' measurements. Over this study's defects the size checks average 0.02, 0.03 and 0.07 eV at charges 0, ±1 and ±2 (about 9, 3 and 6% of the initial-state changes), though far-reaching forms have none. At ±3 and ±4, where few have one, the correction for the defect's images averages 0.4 eV (25%). No higher charge has one, so those are the least sure. ", "conventions": "A shift is positive where the binding energy is higher, and counts from a layer's mean line in the clean stack: Si 2p from that of the Si and O 1s from that of the amorphous SiO₂. A mean line is that of the layer's regular inner atoms, with their mean initial state and the mean screening of up to three of them. A shift's initial-state part is that of the core's Kohn–Sham level in the ground state, and its final-state part is the rest, which comes from how the hole is screened. Each binding energy is calculated as a difference from the same line in a gas, and put on an absolute scale by the measured Si 2p at 107.3 eV in SiH₄ (as given in Ozaki, arXiv:1607.05544, 2016) and O 1s at 539.9 eV in H₂O (as given in Huang, J. Chem. Theory Comput., 20, 7990, 2024). A shift uses no measured value. The valence edge of Si is its bulk's, at the layer's middle in the clean stack, in each functional's own bands, and a crystal's includes spin–orbit coupling. Its distance from this cell's last filled level is our DFT code's, with r²SCAN's for PBEsol. A measurement from the Fermi level is higher by that level's height over the edge. An IAO charge is an atom's charge in our DFT code's intrinsic atomic orbitals, in HSE06, without the hole. Atoms keep their numbers in the clean stack. A depth counts from the plane that divides two layers, which an interface's own atoms can lie on either side of. Both interfaces are Si(110) under SiO₂. Added atoms follow the last. A change is an atom's binding energy with the defect, less its own in the clean stack. Places in Å count from the defect's centre, with z across the layers. A size check is what a cell of twice the area, relaxed again, would add to a line's initial-state part, going by the potential at that atom in our DFT code's HSE06. The values don't include it.", "mean_lines_of_the_clean_stack": [{"line": "Si 2p", "layer": "Si", "inner_atoms": 72, "of_which_a_hole_counts_in_the_mean": 1, "shift_eV": "the zero", "Si 2p binding energy from the valence edge of Si, eV": {"HSE06": 99.14, "r²SCAN": 99.28, "PBEsol": 99.59}, "standard_deviation_of_their_initial_state_shifts_in_PBEsol_eV": 0.04, "slope_of_the_layer's_initial_state_shifts_along_z_in_PBEsol_eV_per_nm": 0.02, "part of the line that is screening by the other layers, in the continuum model, eV": 0.02}, {"line": "Si 2p", "layer": "amorphous SiO₂", "inner_atoms": 17, "of_which_a_hole_counts_in_the_mean": 3, "shift_eV": {"HSE06": 3.9, "r²SCAN": 4.02, "PBEsol": 3.65}, "Si 2p binding energy from the valence edge of Si, eV": {"HSE06": 103.04, "r²SCAN": 103.3, "PBEsol": 103.24}, "standard_deviation_of_their_initial_state_shifts_in_PBEsol_eV": 0.13, "slope_of_the_layer's_initial_state_shifts_along_z_in_PBEsol_eV_per_nm": 0.04, "part of the line that is screening by the other layers, in the continuum model, eV": -0.26}, {"line": "O 1s", "layer": "amorphous SiO₂", "inner_atoms": 34, "of_which_a_hole_counts_in_the_mean": 3, "shift_eV": "the zero", "O 1s binding energy from the valence edge of Si, eV": {"HSE06": 532.06, "r²SCAN": 532.38, "PBEsol": 532.55}, "standard_deviation_of_their_initial_state_shifts_in_PBEsol_eV": 0.11, "slope_of_the_layer's_initial_state_shifts_along_z_in_PBEsol_eV_per_nm": 0.04, "part of the line that is screening by the other layers, in the continuum model, eV": -0.22}], "the_same_atoms_in_the_clean_stack": [{"atom": "Si138", "place": "5.1 Å into the amorphous SiO₂ from interface 1", "bonds_angstrom": {"O191": 1.604, "O190": 1.606, "O183": 1.619, "O201": 1.628}, "iao_charge": 1.86, "Si 2p shift, eV": {"HSE06": 4.06, "r²SCAN": 4.18, "PBEsol": 3.81}, "parts_of_PBEsol's_shift_eV": {"initial_state": 1.43, "final_state": 2.38}}, {"atom": "Si149", "place": "4.3 Å into the amorphous SiO₂ from interface 2", "bonds_angstrom": {"O214": 1.616, "O201": 1.618, "O213": 1.62, "O164": 1.624}, "iao_charge": 1.84, "Si 2p shift, eV": {"HSE06": 3.91, "r²SCAN": 4.02, "PBEsol": 3.64}, "parts_of_PBEsol's_shift_eV": {"initial_state": 1.41, "final_state": 2.23}}, {"atom": "O190", "place": "4.7 Å into the amorphous SiO₂ from interface 1", "bonds_angstrom": {"Si132": 1.6, "Si138": 1.606}, "bond_angles_degrees": [154], "iao_charge": -0.93, "O 1s shift, eV": {"HSE06": 0.02, "r²SCAN": 0.03, "PBEsol": 0.02}, "parts_of_PBEsol's_shift_eV": {"initial_state": -0.06, "final_state": 0.08}}], "with_the_defect": [{"charge": "0", "net_spin_moment_mu_B": 0, "Fermi levels at which our DFT code's HSE06 has it lowest of the charges that stayed at the defect, in eV over the valence edge of Si where that layer comes nearest, in a gap of 1.13 eV": [0.0, 1.13], "place": "5.5 Å into the amorphous SiO₂ from interface 2", "new_bonds_angstrom": {"Si138–Si149": 2.55}, "atoms_with_a_hole": [{"atom": "Si138", "which": "1.3 Å from the defect's centre", "place": "5.3 Å into the amorphous SiO₂ from interface 1", "bonds_angstrom": {"O190": 1.623, "O191": 1.628, "O183": 1.63, "Si149": 2.551}, "iao_charge": 1.43, "Si 2p shift, eV": {"HSE06": 3.5, "r²SCAN": 3.57, "PBEsol": 3.27}, "parts_of_PBEsol's_shift_eV": {"initial_state": 1.47, "final_state": 1.8}, "change_eV": {"HSE06": -0.56, "r²SCAN": -0.61, "PBEsol": -0.54}, "parts_of_PBEsol's_change_eV": {"initial_state": 0.04, "final_state": -0.58}, "size_check_eV": 0.02}, {"atom": "Si149", "which": "1.4 Å from the defect's centre", "place": "4.5 Å into the amorphous SiO₂ from interface 2", "bonds_angstrom": {"O214": 1.63, "O213": 1.64, "O164": 1.643, "Si138": 2.551}, "iao_charge": 1.38, "Si 2p shift, eV": {"HSE06": 3.34, "r²SCAN": 3.4, "PBEsol": 3.12}, "parts_of_PBEsol's_shift_eV": {"initial_state": 1.43, "final_state": 1.69}, "change_eV": {"HSE06": -0.57, "r²SCAN": -0.62, "PBEsol": -0.53}, "parts_of_PBEsol's_change_eV": {"initial_state": 0.02, "final_state": -0.55}, "size_check_eV": 0.02}, {"atom": "O190", "which": "2.5 Å from the defect's centre", "place": "4.9 Å into the amorphous SiO₂ from interface 1", "bonds_angstrom": {"Si132": 1.611, "Si138": 1.623}, "bond_angles_degrees": [153], "iao_charge": -0.92, "O 1s shift, eV": {"HSE06": -0.1, "r²SCAN": -0.1, "PBEsol": -0.1}, "parts_of_PBEsol's_shift_eV": {"initial_state": 0.08, "final_state": -0.18}, "change_eV": {"HSE06": -0.12, "r²SCAN": -0.13, "PBEsol": -0.12}, "parts_of_PBEsol's_change_eV": {"initial_state": 0.14, "final_state": -0.26}, "size_check_eV": 0.0}], "near_atoms_angstrom": {"Si138": [-0.05, -0.17, -1.32], "Si149": [-0.62, 0.81, 0.97], "O213": [0.47, 0.94, 2.18], "O191": [1.34, -0.83, -1.85], "O190": [-1.21, -1.21, -1.76], "O183": [-0.25, 1.2, -2.19], "O214": [-1.05, 2.3, 0.48], "O164": [-1.92, 0.21, 1.78], "O211": [2.2, -1.31, 2.0], "O212": [-0.2, -2.11, 2.77], "Si159": [-1.42, 2.08, -2.85], "Si148": [1.59, 1.83, 2.95], "Si156": [2.66, -1.53, -2.51], "H127": [-3.45, -1.83, 0.72], "Si132": [-2.44, -1.68, -2.69], "Si152": [1.36, -2.03, 3.17], "O220": [-2.85, 1.9, -2.09]}, "PBEsol's initial-state changes of the near atoms' lines, with no hole, eV": {"Si138 2p": 0.04, "Si149 2p": 0.02, "O213 1s": 0.08, "O191 1s": 0.08, "O190 1s": 0.14, "O183 1s": 0.03, "O214 1s": 0.01, "O164 1s": 0.03, "O211 1s": 0.06, "O212 1s": 0.04, "Si159 2p": 0.02, "Si148 2p": 0.08, "Si156 2p": 0.1, "Si132 2p": 0.09, "Si152 2p": 0.03, "O220 1s": 0.01}}], "agreement_of_the_functionals_on_the_changes": {"margin": 0.1, "all methods": {"on_each_atom's_sign": {"agree": 3, "disagree": 0}, "on_each_pair's_order": {"agree": 2, "disagree": 0, "too_close_to_tell": 1}}, "r²SCAN against HSE06": {"on_each_atom's_sign": {"agree": 3, "disagree": 0}, "on_each_pair's_order": {"agree": 2, "disagree": 0, "too_close_to_tell": 1}, "mean_difference": -0.0367, "mean_absolute_difference_as_percent_of_the_mean_size": 8.8, "mean_absolute_difference_in_changes_between_atoms_as_percent_of_their_mean_size": 8.9}, "PBEsol against HSE06": {"on_each_atom's_sign": {"agree": 3, "disagree": 0}, "on_each_pair's_order": {"agree": 2, "disagree": 0, "too_close_to_tell": 1}, "mean_difference": 0.02, "mean_absolute_difference_as_percent_of_the_mean_size": 4.8, "mean_absolute_difference_in_changes_between_atoms_as_percent_of_their_mean_size": 8.9}}, "median minutes for one hole on 32 CPUs, with each functional starting from the last one's orbitals": {"PBEsol": 3.0, "r²SCAN": 4.1, "HSE06": 13.2}, "run_times": ["single points of the ground state in VASP, in PBEsol, then r²SCAN, then HSE06, 2 runs (230 to 231 atoms): 1,434 to 1,936 s each on 32 vCPUs (AMD EPYC).", "single points with a core hole in VASP, in PBEsol, then r²SCAN, then HSE06, 12 runs (230 to 231 atoms): 803 to 1,592 s each on 32 vCPUs (AMD EPYC, Intel Xeon)."]}